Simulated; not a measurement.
{"formula": "Na2PtSe2", "space_group": "Cmc2_1", "property": "point defect", "of": {"defect": "N on Se's site", "site": ["Se", "4a", 0, 0.0511, 0.2611]}, "method": {"name": "HSE06 supercell at one k-point, with the atoms held where r²SCAN left them after a search in PBEsol, and corrected for its size, with a higher spin's energy counted from its closed shell's by a second code", "program": "VASP 6.6.1, with our DFT code for the band gap and the permittivities, our DFT code for the step to the valence-band top, our DFT code for the energy of a higher spin against its closed shell, and pydefect 0.10.1 for the correction", "known_error": "Only two deep acceptors' levels were checked, which were 0.06 and 0.13 eV deeper than measured. Any check of this hybrid's levels against measurement, here or in the notes, used r²SCAN's step from the supercell's highest filled level to the valence-band top. None was repeated with the hybrid's own step, which is used here. That step is calculated in our DFT code, and is taken to be the same in VASP. None of those checks against measurement had a state whose energy was counted from its closed shell's by a second code, as one is here."}, "notes": ["The remaining notes are on the crystal's structure and ground state.", "The gap in r²SCAN is typically 20 to 30% too narrow, by our tests."], "values": {"host_band_gap_eV": 1.83, "stable_charges": null, "transition_levels": [{"charges": "+1/0", "above_valence_band_eV": null, "below_conduction_band_eV": null}, {"charges": "0/-1", "above_valence_band_eV": 1.47, "below_conduction_band_eV": 0.35}]}, "structure": {"cell": {"a": 3.709, "b": 10.748, "c": 11.309}, "sites": [["Na", "4a", 0, 0.0618, 0], ["Na", "4a", 0, 0.3253, 0.2287], ["Pt", "4a", 0, 0.3632, 0.882], ["Se", "4a", 0, 0.0511, 0.2611], ["Se", "4a", 0, 0.2225, 0.503]], "relaxed_in": "r²SCAN", "starting_structure": "a calculated one from the Materials Project"}, "ground_state": {"method": "r²SCAN", "program": "our DFT code", "energy_above_hull_meV_per_atom": 0, "magnetic_order": "none"}, "notes_on_the_results": {"notes": ["Charges from +1 to −1 were calculated, in a supercell of 50 atoms whose images lie 10.7 Å apart. There, at one mean-value k-point, away from Γ, VASP relaxed ten defect structures with PBEsol, and then, with r²SCAN, the best at each charge that the defect held. A relaxation stops, often at its first step in the second functional, once it is predicted to gain under 4 meV more in the first or 8 meV in the second, and that gain is counted. One that runs out of steps may have up to 50 meV left. The size correction (after Kumagai and Oba) uses a static permittivity of 7.9 to 16.2 by axis. Of two sites it is on the one that is lowest at a charge of −1, by 0.08 eV in PBEsol. Its other charges were started only there, and on another site its levels may differ.", "VASP then ran HSE06 on four of the defect's structures and on the perfect cell, with the atoms held. Those are the states that were stable in r²SCAN or might become so, and the hybrid hasn't tested any other charge. The valence-band top is the perfect cell's highest level, moved by HSE06's own step from its k-point to the true top, and the gap of 1.8 eV is HSE06's by our DFT code. These values leave out spin–orbit coupling, which narrows the ground state's gap by 0.02 eV. The step from the perfect cell's highest filled level to the valence-band top is 0.20 eV, by two HSE06 runs in our DFT code on r²SCAN's structures: the perfect supercell at its one k-point, and the crystal's own cell on a k-mesh. Having only one k-point shifts that level, usually downwards through the exact exchange, and counting the step from it cancels that error.", "The level (0/−1) lies 1.47 eV above the valence-band top and 0.35 eV below the conduction-band bottom.", "At a charge of −1, it has 2 Pt at 2.11 Å and 5 Na at 2.52 to 2.88 Å, where Se had 2 Pt at 2.48 Å and 5 Na at 2.95 to 3.08 Å, and lies 0.4 Å off the site, and one Na atom has moved 0.8 Å towards the defect's site. At a charge of 0, with one unpaired electron and 62% of the atoms' spin on one N, it has 2 Pt at 2.03 Å and 3 Na at 2.59 to 2.80 Å, where Se had 2 Pt at 2.48 Å and 5 Na at 2.95 to 3.08 Å (of which 2 Na are now 3.51 Å away), and lies 0.5 Å off the site, and one Na atom has moved 0.8 Å towards the defect's site. At a charge of +1, with two unpaired electrons and 54% of the atoms' spin on one N, it has 2 Pt at 1.97 Å and 2 Na at 2.73 Å, where Se had 2 Pt at 2.48 Å and 5 Na at 2.95 to 3.08 Å (of which 3 Na are now 3.36 to 3.57 Å away), and lies 0.6 Å off the site.", "Where a closed shell's last filled and first empty orbitals lay close in energy and were at least partly localised, our DFT code relaxed it in r²SCAN both without spin and as a triplet. For the charge of +1, where they lay 0.15 eV apart, the triplet was then relaxed in VASP too, and there it lies 0.15 eV lower than the closed shell, and so takes its place. Our DFT code then ran HSE06 on both spins, each held at its own structure in r²SCAN. The higher spin's energy is VASP's for the closed shell plus our DFT code's difference, and its atoms' spins are our DFT code's, by Hirshfeld's partition. In HSE06 the triplet at +1 is 0.40 eV lower than the closed shell, and takes its place. No state with opposed spins and no net moment was sought.", "Each charge's spin was chosen at a k-point that splits degenerate levels, and in PBEsol unless another came close there or a triplet was run as above, so a higher one may be the true one. Only the nearest neighbours are listed, so longer bonds may be left out.", "With two or more holes, this defect may have a lower structure than the search found, since the atoms around it can then bond or move in more ways than were tried. So the values that this is likeliest to change aren't given, and the others are for the structures that were found.", "The remaining notes are on the crystal's structure and ground state.", "An estimate puts this formula's other structure higher. It rests on a stored DFT result in our DFT code's r²SCAN+rVV10, shifted by a fit to the scale of our DFT code's r²SCAN. Only the shift depends on a structure that a learned potential relaxed."]}, "run_times": {"this_property": ["Our DFT code, r²SCAN single point (10 atoms, 48 k-points): 9 s on 4 vCPUs (AMD EPYC).", "Our DFT code, HSE06 single point with band energies (10 atoms, 96 k-points, bands at 4 k-points): 2.0 min on 16 vCPUs (AMD EPYC).", "Our DFT code, r²SCAN single point with band energies (10 atoms, 96 k-points, bands at 4 k-points): 14 s on 4 vCPUs (AMD EPYC).", "Our DFT code, r²SCAN DFPT Γ-point phonons, permittivity and Born charges with their ground state (10 atoms, 80 k-points, further k-points of its own for the field's response): 51 s on 16 vCPUs (AMD EPYC).", "pydefect, finite-size charge corrections, 19 runs: 2 to 4 s each on 4 vCPUs, summing to 49 s.", "Our DFT code, r²SCAN relaxation of a supercell's atoms, to compare its spins, 2 runs (50 atoms, 1 k-point): 72 s (2 steps) and 20 min (spin-polarised, 9 steps) on 4 vCPUs (Intel Xeon).", "Our DFT code, HSE06 single point of a supercell, to compare its spins, 2 runs (50 atoms, 1 k-point): 2.5 min and 5.6 min (spin-polarised) on 4 vCPUs (Intel Xeon).", "Our DFT code, HSE06 single point of the perfect supercell for the step to the valence-band top (50 atoms, 1 k-point): 25 s on 16 vCPUs (Intel Xeon).", "Our DFT code, HSE06 single point with band edges for the step to the valence-band top (10 atoms, 105 k-points): 65 s on 16 vCPUs (Intel Xeon).", "Its runs, timed or not, include those on the perfect crystal, and the semilocal search for the defect's structures."]}}